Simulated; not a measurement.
{"formula": "NaReF8", "space_group": "P4/nmm", "property": "refractive index and optical absorption", "method": {"name": "r²SCAN by independent particles, moved to HSE06's gap, without excitons, local fields, phonons or spin–orbit coupling", "program": "dft", "known_error": "In our tests on 54 crystals with direct gaps over 1.2 eV, it missed the refractive index measured below the gap by 3% on average, while Abbe numbers were about a quarter too high, and absorption near the edge was often only half the measured."}, "notes": ["If p, d or f levels of Re form a band edge, spin–orbit coupling mixes them, which can brighten a weak or forbidden transition, though not one that parity forbids, and can shrink the spread between polarisations.", "The onsets share the error of HSE06's gap. We have no test on such crystals, and in our tests on other compounds of early transition metals HSE06 was usually wider than the measured gap, mostly an edge of absorption, by 0.4 to 1.0 eV.", "The remaining notes are on the crystal's structure and ground state.", "The gap of a halide in r²SCAN is typically 25 to 35% too narrow, by our tests."], "structure": {"origin_choice": 2, "cell": {"a": 7.096, "c": 4.804}, "sites": [["Na", "2a", 0.75, 0.25, 0], ["Re", "2c", 0.25, 0.25, 0.4062], ["F", "8i", 0.25, 0.0241, 0.6149], ["F", "8j", 0.0921, 0.0921, 0.1872]], "relaxed_in": "r²SCAN", "starting_structure": "a guess, made by putting other elements into another crystal's structure, and relaxing or resizing it with learned potentials"}, "values": {"refractive_index_at_long_wavelengths": 1.72, "electronic_permittivity": 2.96, "refractive_index_at_589_nm": 1.76, "refractive_index_at_589_nm_by_polarisation": {"across c": 1.78, "along c": 1.72}, "birefringence_at_long_wavelengths": 0.053, "birefringence_at_589_nm": 0.054, "abbe_number": 25, "onset_of_direct_absorption_at_1_per_μm_eV": 3.95, "onset_above_band_gap_eV": 0.39, "onset_of_direct_absorption_at_10_per_μm_eV": 4.44, "direct_absorption_at_589_nm_per_μm": 0, "efficiency_of_an_ideal_solar_cell_0.5_μm_thick_by_direct_absorption_percent": 0.2}, "ground_state": {"method": "r²SCAN", "program": "dft", "energy_above_hull_meV_per_atom": 4, "magnetic_order": "none"}, "notes_on_the_results": {"notes": ["Every transition is moved up by 1.42 eV, which makes the least direct gap 3.60 eV, as in HSE06. The band gap in HSE06 is 3.56 eV, and without phonons nothing is absorbed between the two.", "The transition across r²SCAN's least direct gap, at Γ, is forbidden or nearly so: its Kane energy 2|p|²/m is under 0.01 eV. No transition at that point up to 3.0 eV higher has a mean Kane energy of 1 eV.", "Direct absorption that is under 1 per μm, but can still matter in a thick piece, begins at the least direct gap of 3.60 eV.", "Some polarisation reaches 1 per μm at 3.94 eV, and at 4.34 eV all of them do, a spread of 0.40 eV. By axis, it is first reached at 3.94 eV across c and 4.34 eV along c.", "Up to 11 eV, the mean ε₂, smoothed by 0.1 eV, has 6 peaks, of which the lowest in energy and the most prominent are 1.9 at 4.8 eV, 3.4 at 5.8 eV, 4.2 at 8.6 eV and 4.4 at 9.3 eV."]}, "run_times": {"this_property": ["HSE06 single point with band energies (20 atoms, 54 k-points, bands at 4 k-points): 35 s on 16 vCPUs (Intel Xeon).", "r²SCAN single point with independent-particle optics (20 atoms, 72 k-points, 36-point k-mesh for the optics, 145 bands, k·p interpolation between the k-points): 60 s on 4 vCPUs (Intel Xeon).", "r²SCAN single point with independent-particle optics (20 atoms, 72 k-points, 1 k-point for the optics, 38 empty bands): 26 s on 4 vCPUs (Intel Xeon).", "Together these used 15 vCPU-minutes."]}}